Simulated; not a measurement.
{"formula": "TaS3", "space_group": "P2_1/m", "property": "orbital make-up of the electronic states", "method": {"name": "r²SCAN+rVV10, with Löwdin's projections of the states", "program": "our DFT code", "known_error": "In our tests on 61 crystals, our DFT code and VASP agreed within 0.05 eV on a centre and 1 point on a share nine times in ten, but another choice of orbitals often changes a share by 10 to 60% of itself, and typically moves a centre by 0.1 eV, or by 0.3 for an early metal's d and 0.7 for a metal's p."}, "notes": ["Our DFT code projects the states on free atoms' orbitals, made orthogonal by Löwdin's method, and our own script averages over energy, so counts and shares are approximate.", "A shell's centre is the mean energy of the middle 80% of its filled states, over all its element's atoms, and its marks are the means around their 10% and 90% points. Its count includes its share of the bonds, so a formally empty shell has one too.", "Energies are from the Fermi level, and states are counted down to −17 eV. A shell may have gaps between its marks, so its centre is a mean and needn't be a level. Weight in a distant band can pull a mark far out, and the centre too.", "Densities of states are of both spins, and are converged to about 5%, except beside narrow peaks and in dips. Those at the Fermi level are averaged over about 0.1 eV, so beside a steep edge they take in its tail.", "The rest of the states lies in shells that aren't named, such as most elements' outer s, or in no orbital, as between the atoms. Most metals' empty p shells aren't projected on, so their neighbours' counts and shares take in part of that weight.", "These states are calculated without spin–orbit coupling, which would split Ta 5d.", "The remaining notes are on the crystal's structure and ground state.", "A crystal with this formula and space group has been made, but this one began from another, predicted structure, and needn't have the same arrangement of atoms."], "values": {"filled_shells": {"Ta 5d": {"electrons_per_atom": 3.7, "centre_eV": null, "lower_mark_eV": null, "upper_mark_eV": -2.0}, "S 3p": {"electrons_per_atom": 4.3, "centre_eV": -4.52, "lower_mark_eV": -7.5, "upper_mark_eV": -2.1}}, "states_at_the_fermi_level_per_eV_per_atom": 0.23, "mean_states_per_eV_per_atom_in_ranges_from_the_fermi_level": {"−1.5 to 0 eV": 0.16, "−0.3 to 0 eV": 0.18, "0 to 0.3 eV": 0.24, "0 to 1.5 eV": 0.45}, "shares_at_the_fermi_level_percent": {"S 3p": 46, "Ta 5d": 45, "the rest": 9}, "states_at_the_fermi_level_per_eV_per_atom_of_its_element": {"Ta 5d": 0.41, "S 3p": 0.14}}, "structure": {"cell": {"a": 4.934, "b": 3.342, "c": 8.842, "beta": 97.86}, "sites": [["Ta", "2e", 0.2087, 0.25, 0.3314], ["S", "2e", 0.0757, 0.25, 0.8271], ["S", "2e", 0.585, 0.25, 0.8277], ["S", "2e", 0.7387, 0.25, 0.4538]], "relaxed_in": "r²SCAN+rVV10", "starting_structure": "a calculated one from the Alexandria database"}, "ground_state": {"method": "r²SCAN+rVV10", "program": "our DFT code", "energy_above_hull_meV_per_atom": 46, "magnetic_order": "none"}, "notes_on_the_results": {"notes": ["Part of Ta 5d lies far down, among the s bands, which pull its lower mark down to −12.1 eV, and can pull its centre too, which comes out at −5.02 eV, so neither is given as a value.", "Within 1.5 eV of the Fermi level the density of states, per eV and atom and averaged over about 0.1 eV, is highest (0.76) at +1.35 eV. Within 1.5 eV of the Fermi level it is lowest (0.12) at −1.00 eV.", "The remaining notes are on the crystal's structure and ground state.", "The crystal lies 46 meV per atom above another structure of this formula, a measured one (COD 4514335) in space group P2_1/m too but with its atoms arranged differently."]}, "run_times": {"this_property": ["Our DFT code, r²SCAN+rVV10 single point with density of states (8 atoms, 308 k-points, 2,240-point k-mesh for the density of states): 20 s on 16 vCPUs (AMD EPYC)."]}}